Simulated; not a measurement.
{"property": "core-level binding energies and their shifts (XPS)", "surface": "α-cristobalite SiO₂(101) with 4.9 single silanols per nm²", "species": "What this step leaves on the surface.", "step": "Next cycle's ligand exchange, on α-cristobalite SiO₂(101) with 4.9 single silanols per nm²: first HfCl₄ binds at O–H and loses Cl as HCl; then H₂O replaces the grafted group's Cl with OH, releasing HCl (three times); and in this step SiH₃(NiPr₂) binds at the grafted group's O–H and loses NiPr₂ as HNiPr₂", "equation": "Hf–O–H* + SiH₃(NiPr₂) → Hf–O–SiH₃* + HNiPr₂", "notation": "A star marks what is bound to the surface. The atoms before a grafted atom count the surface's hydrogens that its ligands have taken, and it may be bonded to more. NiPr₂ is diisopropylamido.", "molecules": ["HfCl₄, hafnium tetrachloride", "H₂O, water", "SiH₃(NiPr₂), (diisopropylamino)silane (DIPAS)", "HNiPr₂, diisopropylamine"], "series": ["Core levels after a step on α-cristobalite SiO₂(101) with 4.9 single silanols per nm², at a grafted M–OH: SiH₃(NiPr₂) binds at O–H and loses NiPr₂ as HNiPr₂, changing the hydroxide or amide that is grafted beneath"], "slab": "The slab was cut from the bulk crystal, with two sheets of tetrahedra. Its lowest layers are held at the bulk's places, and their cut bonds are capped with H. Its top was annealed with the learned potential PET-MAD-S 1.6, and r²SCAN+rVV10 then chose among several forms. Here its cell has 67 O, 33 Si, 20 H and Hf in all, on 1.63 nm², which makes 0.61 of the added species per nm².", "definition": "A binding energy is the energy that takes one electron out of that atom's core shell, with the other electrons relaxed and the nuclei held, as in the main line of an X-ray photoelectron spectrum (XPS). It counts from the clean face's vacuum level, with the substrate's own lines held where they are on the clean face, as spectra are aligned in practice. A measured spectrum counts from the sample's Fermi level, and so lies several eV lower, so it's the distances between the lines here, the substrate's included, that compare with one. A shift is this line less the other, so that a positive one is a higher binding energy. Its initial-state part is the change in the depth of the shell's Kohn–Sham level without a hole, and its final-state part is the rest, which is negative where the hole is better screened. Satellites, multiplets and vibrations are left out.", "method": "Plane-wave PAW DFT in VASP 6.6.1, in r²SCAN, HSE06 and PBEsol, all on that one structure, with a cutoff of 450 eV, real-space projectors, Gaussian smearing of 0.05 eV, the Γ point, and the Coulomb kernel cut off across the vacuum. The PAW files are O, Si_GW, H and Hf_sv_GW. Each energy is the difference of two self-consistent total energies, with and without the hole (ΔSCF). The hole is spherical and has no spin, and the rest of the core is frozen. The runs have no spin. The electron leaves the slab. Our own classical correction turns the thin slab, with a hole in every cell, into a thick solid with one hole. It treats the hole as a charge in a layered dielectric (after Komsa and Pasquarello, Phys. Rev. Lett. 110, 095505, 2013), whose permittivity is the slab's own answer to a field in r²SCAN. With a hole the bands' fillings are held, with few or no empty bands, so VASP's warnings of too few bands and of their order are expected. The energy is minimised until a step gains under 3 meV, or for at most 16 steps (twice, if those still gain over 30), in PBEsol from the ground state's orbitals, and then in each other functional from the last one's. That aims at the state which grows out of the ground state, though where the hole pulls an empty level down, electrons can drift into it. Charges are Bader's, from critic2, and count the hole's own. They're only a rough guide to a shift, since a hole makes its atom's basin swell, and the border between two atoms of one element moves easily. So a species' gain of Bader electrons overstates what the hole draws from the slab, most of all where its atom is bonded to the surface. A bond here is a distance within about 0.4 Å of the sum of two covalent radii. For H that is 0.3 Å, so a line's fragment may be named without an H that bridges to the surface.", "scale": "The calculation gives only differences, so each functional is made to match one measured line of each element, which no shift depends on: Hf 4f7/2 at 14.2 eV from the Fermi level in hafnium (as given by the X-Ray Data Booklet), with HSE06 made to match r²SCAN on HfCl4 gas instead; Si 2p3/2 at 107.1 eV in SiH4 gas (our estimate from the 107.3 eV that Ozaki et al., 2016 give for Si 2p, which we take for the doublet's centre); O 1s at 539.9 eV in H2O gas (as given by Ozaki et al., 2016). ", "known_errors": "Our lab check was on OH, water and small molecules on oxides, half of them on TiO₂. r²SCAN missed 14 measured shifts between two lines of one element in one sample by 0.30 eV on average, or 11% of their mean size (HSE06 by 0.31 eV and PBEsol by 0.29 eV), and by 1.1 at most, and had the right sign in 14 of the 14 of 0.2 eV or more. It missed 4 distances between lines of unlike elements by 0.34 eV on average, or 0.16% (HSE06 by 0.26 eV and PBEsol by 0.53 eV), and by 0.5 at most. That met our own marks. It had no case like this one, with such a species on this sort of substrate, so these values' errors may be larger. A transition metal's own line in a compound is less sure: r²SCAN missed 6 measured shifts of Ti, Cr, Fe and Co between gases by 0.45 eV on average, or 18% (HSE06 by 0.30 eV). The scale of Hf is set in a metallic crystal, and carries over to other materials less well. On such scales r²SCAN's binding energies of gases were off from measurements by -0.1 to +0.1 eV for Sn, -1.2 to -0.3 eV for Ti, -1.1 to -0.3 eV for Cr, +0.3 to +0.4 eV for Fe and +0.2 to +0.9 eV for Co (at most 0.3%), and no other element was tested. A distance between such a line and another element's has that error too, and shifts between like compounds should be surer. On the molecules by which we chose the PAW files, r²SCAN's shifts differed on average from those of all-electron PySCF, whose whole core relaxes, by 0.04 eV for Hf (2%; 3 molecules; 0.25 eV in the final-state part alone), 0.18 eV for Si (7%; 6 molecules; 0.11 eV in the final-state part alone) and 0.03 eV for O (2%; 8 molecules; 0.05 eV in the final-state part alone). In tests on a few insulators and semiconductors, a line moved by 0.03 eV on average and 0.16 at most with the holes twice as far apart, at the same coverage (21 holes, in PBEsol); by 0.03 eV on average and 0.10 at most with a thicker slab (9 holes, in PBEsol); by 0.01 eV on average and 0.08 at most with a finer k-mesh (15 holes, in PBEsol); by 0.03 eV on average and 0.13 at most with a cutoff of 600 eV and exact projectors (9 holes, in r²SCAN). Between our thin slabs of one compound, the distance of the substrate's own lines from each other varies by up to about 0.4 eV (0.7 in SrTiO₃). No shift of a surface species from a free molecule was checked against measurements, and such a one also has the error of the face's vacuum level. The lines are for this coverage, and include the field of the species in the other cells. In three PBEsol tests outside metals, a quarter of the coverage moved a line by 0.14 to 0.37 eV, or 14 to 27% of the species' change to the vacuum level. A line also depends on its structure: bonds 0.02 Å shorter moved one molecule's Hf 4f by 0.22 eV.", "substrate": {"about": "Its own lines are of a hole on one atom near the clean slab's middle, which is only 4 Å under its outermost atoms, moved by their initial-state shifts to the mean of that element's atoms there.", "binding_energy_eV": {"Si 2p3/2": {"r²SCAN": 108.64, "HSE06": 108.69, "PBEsol": 108.4}, "O 1s": {"r²SCAN": 537.97, "HSE06": 537.95, "PBEsol": 537.94}}, "electronic_permittivity_in_the_slab's_middle_in_r²SCAN": 2.2, "change_of_the_vacuum_level_from_the_clean_face's_in_r²SCAN_eV": -0.38}, "lines": [{"line": "Hf 4f7/2", "atom": "Hf1", "which_is": "Hf in H6HfO3Si, bonded to 3 O, and to 2 O of the surface", "atoms_like_it_with_itself": 1, "bond_lengths_ang": {"O": [1.97, 1.99, 2.24], "surface O": [1.96, 1.99]}, "height_over_the_clean_face's_outermost_heavy_atom_ang": 1.0, "binding_energy_eV": {"r²SCAN": 22.59, "HSE06": 22.6, "PBEsol": 22.21}, "shifts": [{"from": "free HfCl4's Hf bonded to 4 Cl", "eV": {"r²SCAN": -1.68, "HSE06": -1.67, "PBEsol": -1.68}, "initial-state_part_in_r²SCAN_eV": -1.47, "final-state_part_in_r²SCAN_eV": -0.21}], "in_r²SCAN": {"bader_charge_without_and_with_the_hole_e": [2.65, 2.83], "species'_gain_of_bader_electrons_with_the_hole": 0.42, "correction_for_the_hole's_images_already_included_eV": 2.15}}, {"line": "Si 2p3/2", "atom": "Si2", "which_is": "Si in H6HfO3Si, bonded to 3 H and O", "atoms_like_it_with_itself": 1, "bond_lengths_ang": {"H": [1.47, 1.48, 1.48], "O": [1.68]}, "height_over_the_clean_face's_outermost_heavy_atom_ang": 2.0, "binding_energy_eV": {"r²SCAN": 107.39, "HSE06": 107.44, "PBEsol": 107.27}, "shifts": [{"from": "the substrate's own line", "eV": {"r²SCAN": -1.25, "HSE06": -1.25, "PBEsol": -1.13}, "initial-state_part_in_r²SCAN_eV": -1.29, "final-state_part_in_r²SCAN_eV": 0.04}, {"from": "free SiH3(NiPr2)'s Si bonded to 3 H and N", "eV": {"r²SCAN": 0.98, "HSE06": 1.0, "PBEsol": 0.88}, "initial-state_part_in_r²SCAN_eV": 1.26, "final-state_part_in_r²SCAN_eV": -0.28}], "in_r²SCAN": {"bader_charge_without_and_with_the_hole_e": [2.77, 2.1], "species'_gain_of_bader_electrons_with_the_hole": 0.1, "correction_for_the_hole's_images_already_included_eV": 2.26}}, {"line": "O 1s", "atom": "O3", "which_is": "O in H6HfO3Si, bonded to H, Si and Hf", "atoms_like_it_with_itself": 1, "bond_lengths_ang": {"H": [1.0], "Si": [1.68], "Hf": [2.24]}, "hydrogen_bonds": ["donated to O, 1.61 Å from the H"], "height_over_the_clean_face's_outermost_heavy_atom_ang": 1.0, "binding_energy_eV": {"r²SCAN": 538.64, "HSE06": 538.63, "PBEsol": 538.58}, "shifts": [{"from": "the substrate's own line", "eV": {"r²SCAN": 0.67, "HSE06": 0.68, "PBEsol": 0.64}, "initial-state_part_in_r²SCAN_eV": 0.56, "final-state_part_in_r²SCAN_eV": 0.11}, {"from": "free H2O's O bonded to 2 H", "eV": {"r²SCAN": -1.26, "HSE06": -1.27, "PBEsol": -1.32}, "initial-state_part_in_r²SCAN_eV": 1.14, "final-state_part_in_r²SCAN_eV": -2.4}], "in_r²SCAN": {"bader_charge_without_and_with_the_hole_e": [-1.49, -0.88], "species'_gain_of_bader_electrons_with_the_hole": 0.14, "correction_for_the_hole's_images_already_included_eV": 2.18}}, {"line": "O 1s", "atom": "O4", "which_is": "O in H6HfO3Si, bonded to H and Hf", "atoms_like_it_with_itself": 1, "bond_lengths_ang": {"H": [0.96], "Hf": [1.97]}, "height_over_the_clean_face's_outermost_heavy_atom_ang": 2.8, "binding_energy_eV": {"r²SCAN": 537.21, "HSE06": 537.2, "PBEsol": 537.22}, "shifts": [{"from": "the substrate's own line", "eV": {"r²SCAN": -0.76, "HSE06": -0.75, "PBEsol": -0.72}, "initial-state_part_in_r²SCAN_eV": -0.79, "final-state_part_in_r²SCAN_eV": 0.03}, {"from": "free H2O's O bonded to 2 H", "eV": {"r²SCAN": -2.69, "HSE06": -2.7, "PBEsol": -2.68}, "initial-state_part_in_r²SCAN_eV": -0.21, "final-state_part_in_r²SCAN_eV": -2.48}], "in_r²SCAN": {"bader_charge_without_and_with_the_hole_e": [-1.28, -0.76], "species'_gain_of_bader_electrons_with_the_hole": 0.2, "correction_for_the_hole's_images_already_included_eV": 2.29}}, {"line": "O 1s", "atom": "O5", "which_is": "O in H6HfO3Si, bonded to H and Hf", "atoms_like_it_with_itself": 1, "bond_lengths_ang": {"H": [0.96], "Hf": [1.99]}, "hydrogen_bonds": ["accepted from O, 1.64 Å from the H"], "height_over_the_clean_face's_outermost_heavy_atom_ang": 1.3, "binding_energy_eV": {"r²SCAN": 537.68, "HSE06": 537.66, "PBEsol": 537.7}, "shifts": [{"from": "the substrate's own line", "eV": {"r²SCAN": -0.29, "HSE06": -0.29, "PBEsol": -0.24}, "initial-state_part_in_r²SCAN_eV": -0.34, "final-state_part_in_r²SCAN_eV": 0.05}, {"from": "free H2O's O bonded to 2 H", "eV": {"r²SCAN": -2.22, "HSE06": -2.24, "PBEsol": -2.2}, "initial-state_part_in_r²SCAN_eV": 0.24, "final-state_part_in_r²SCAN_eV": -2.46}], "in_r²SCAN": {"bader_charge_without_and_with_the_hole_e": [-1.3, -0.8], "species'_gain_of_bader_electrons_with_the_hole": 0.19, "correction_for_the_hole's_images_already_included_eV": 2.17}}, {"line": "O 1s", "atom": "O6", "which_is": "surface O bonded to Si, and to Hf of the species", "atoms_like_it_with_itself": 2, "bond_lengths_ang": {"Si": [1.61], "species Hf": [1.99]}, "height_over_the_clean_face's_outermost_heavy_atom_ang": 0.1, "binding_energy_eV": {"r²SCAN": 536.85, "HSE06": 536.85, "PBEsol": 536.89}, "shifts": [{"from": "the substrate's own line", "eV": {"r²SCAN": -1.13, "HSE06": -1.1, "PBEsol": -1.05}, "initial-state_part_in_r²SCAN_eV": -0.67, "final-state_part_in_r²SCAN_eV": -0.46}], "in_r²SCAN": {"bader_charge_without_and_with_the_hole_e": [-1.47, -0.82], "range_of_the_like_atoms'_initial-state_shifts_from_this_one_eV": [0.0, 0.19], "correction_for_the_hole's_images_already_included_eV": 2.07}}], "agreement_of_the_functionals": {"shifts_whose_sign_they_agree_on": 10, "shifts_whose_sign_they_disagree_on": 0, "their_mean_span": "0.06 eV, or 5% of the shifts' mean size"}, "clean_face's_top_atoms'_binding_energies_in_r²SCAN_eV": ["O bonded to H and Si, 0.3 Å deep: 538.52", "Si bonded to 4 O, 1.4 Å deep: 108.74", "O bonded to 2 Si, 1.3 Å deep: 538.13", "Si bonded to 4 O, 1.8 Å deep: 108.64", "O bonded to 2 Si, 1.9 Å deep: 538.04", "Si bonded to 4 O, 2.3 Å deep: 108.73", "O bonded to 2 Si, 2.9 Å deep: 537.98", "Si bonded to 4 O, 2.9 Å deep: 108.63"], "structure": {"about": "In Å, with z along the outward normal. The atoms with lines are numbered, and the rest of the species and the slab's nearest atoms follow.", "cell_ang": [[12.857, 0.0, 0.0], [-2.052, 12.692, 0.0], [0.0, 0.0, 22.0]], "atoms": ["Hf1 0.00 0.00 0.00", "Si2 -0.39 -3.30 1.02", "O3 0.43 -2.20 0.04", "O4 -0.31 -0.54 1.87", "O5 -0.24 1.95 0.32", "O6 1.77 0.10 -0.91", "H 1.17 -2.60 -0.49", "H 0.39 2.61 0.61", "H -0.69 0.00 2.57", "H -0.21 -4.61 0.36", "H -1.81 -2.91 1.04", "H 0.20 -3.35 2.38", "Si 2.07 0.79 -2.33", "O 2.27 -3.46 -1.28", "H -1.43 2.80 -0.43", "O -1.49 -0.30 -1.24", "H 3.20 -3.31 -1.04", "O 0.74 1.63 -2.74", "O -2.09 3.34 -0.93", "O 2.29 -0.33 -3.50", "O 3.34 1.79 -2.27", "Si 1.99 -4.06 -2.79", "O 0.44 -4.42 -2.95", "O -0.93 -2.25 -2.91", "O -2.10 -4.60 -2.30", "Si -1.77 -0.88 -2.72"]}, "run_times": ["the ground state of a slab in VASP, in PBEsol and then r²SCAN and then HSE06, with its answer to a field (121 atoms): 656 s on 16 vCPUs (AMD EPYC).", "a core hole of a slab in VASP, in PBEsol and then r²SCAN and then HSE06, 6 runs (121 atoms): 498 to 591 s each on 16 vCPUs (AMD EPYC)."]}